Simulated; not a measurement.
{"formula": "YBiNi2O6", "space_group": "R3", "property": "orbital make-up of the electronic states", "method": {"name": "r²SCAN+U (U = 2.4 eV on Ni), with Löwdin's projections of the states", "program": "our DFT code", "known_error": "In our tests on eleven compounds of Cr to Ni, VASP's U, which acts on other orbitals than our DFT code's, gave the d states 1 to 9 points more of the valence edge, in one made the lowest empty state another band's, and moved the d states' centre up by up to 0.4 eV and the anion's p down by up to 0.6 in the five where those were compared, while another choice of orbitals often changes a share by 10 to 60% of itself."}, "notes": ["Our DFT code projects the states on free atoms' orbitals, made orthogonal by Löwdin's method, and our own script averages over energy, so counts and shares are approximate.", "A shell's centre is the mean energy of the middle 80% of its filled states, over all its element's atoms, and its marks are the means around their 10% and 90% points. Its count includes its share of the bonds, so a formally empty shell has one too.", "What a shell has below the lowest energy that is counted, as in the 2s bands of N, O and F, is left out, so its count can be short.", "Energies are from the valence-band top, and states are counted down to −12 eV, or −17 for Bi 6s. A shell may have gaps between its marks, so its centre is a mean and needn't be a level. Weight in a distant band can pull a mark far out, and the centre too.", "The U lowers the filled states of the shell that it acts on and raises the empty ones, so these figures depend on its size.", "The shares of the highest filled and the lowest empty state are means over any states that are degenerate with them. Those within 0.3 eV can differ, since a flatter band nearby can outweigh that state.", "The rest of the states lies in shells that aren't named, such as most elements' outer s, or in no orbital, as between the atoms. Most metals' empty p shells aren't projected on, so their neighbours' counts and shares take in part of that weight.", "The d shell of Y is wide enough to take in part of the neighbours' states, so its weight in the filled states can be too high.", "These states are calculated without spin–orbit coupling, which would split Bi 6p.", "The remaining notes are on the crystal's structure and ground state.", "In our tests on oxides of divalent Mn or Ni, the gap in r²SCAN with a U was mostly too narrow, by up to 1.8 eV.", "r²SCAN+U can choose the wrong magnetic order, or give one to a crystal that really has none."], "structure": {"cell": {"a": 5.374, "c": 14.348}, "sites": [["Y", "3a", 0, 0, 0], ["Bi", "3a", 0, 0, 0.4895], ["Ni", "3a", 0, 0, 0.2853], ["Ni", "3a", 0, 0, 0.7881], ["O", "9b", 0.0151, 0.3148, 0.8824], ["O", "9b", 0.0247, 0.6285, 0.0532]], "relaxed_in": "r²SCAN+U (U = 2.4 eV on Ni)", "starting_structure": "a calculated one from the Alexandria database"}, "values": {"filled_shells": {"Y 4d": {"electrons_per_atom": 1.1, "centre_eV": -3.21, "lower_mark_eV": -5.3, "upper_mark_eV": -1.2}, "Bi 6s": {"electrons_per_atom": 1.0, "centre_eV": -9.15, "lower_mark_eV": -9.2, "upper_mark_eV": -6.6}, "Bi 6p": {"electrons_per_atom": 1.1, "centre_eV": -4.45, "lower_mark_eV": -5.5, "upper_mark_eV": -2.1}, "Ni 3d": {"electrons_per_atom": 8.2, "centre_eV": -2.51, "lower_mark_eV": -5.0, "upper_mark_eV": -0.6}, "O 2p": {"electrons_per_atom": 5.0, "centre_eV": -2.6, "lower_mark_eV": -5.1, "upper_mark_eV": -0.6}}, "shares_within_0.3_eV_of_the_valence_band_top_percent": {"O 2p": 64, "Ni 3d": 32, "Y 4d": 1, "the rest": 2}, "shares_within_0.3_eV_of_the_conduction_band_bottom_percent": {"O 2p": 50, "Bi 6s": 20, "Ni 3d": 3, "Bi 6p": 3, "the rest": 24}, "shares_of_the_highest_filled_state_percent": {"O 2p": 69, "Ni 3d": 28, "Y 4d": 1, "the rest": 2}, "shares_of_the_lowest_empty_state_percent": {"O 2p": 45, "Bi 6s": 19, "Bi 6p": 3, "Ni 3d": 3, "the rest": 31}}, "ground_state": {"method": "r²SCAN+U", "program": "our DFT code", "energy_above_hull_meV_per_atom": 28, "magnetic_order": "ferrimagnetic"}, "notes_on_the_results": {"notes": ["The remaining notes are on the crystal's structure and ground state.", "Its opposed Ni moments are equal, as in an antiferromagnet, and it counts as ferrimagnetic only because no symmetry relates their sites."]}, "run_times": {"this_property": ["Our DFT code, r²SCAN+U single point with density of states (10 atoms, 6×6×6 k-mesh, 13×13×13 k-mesh for the density of states, spin-polarised): 65 s on 16 vCPUs (AMD EPYC)."]}}